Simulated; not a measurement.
{"material": "Ru on InAs(110)", "family": "semiconductors under one contact", "design": {"semiconductor": "InAs", "face": "(110)", "contact": "Ru"}, "name": "Ru on InAs(110)", "semiconductor": "InAs", "semiconductor_face": "(110)", "contact": "Ru", "contact_structure": "hcp", "contact_space_group": "P6_3/mmc", "spin": "none, so any magnetic order is left out", "terminating_element": null, "segregated_element": null, "method": "Periodic cells of alternating semiconductor and contact, each with two interfaces and its own orientation of the contact, which takes the strain. The learned potential PET-MAD chose each cell's endings and arrangement. Our DFT code then relaxed all but the semiconductor's middle in r²SCAN (PAW, 480 eV). A barrier joins r²SCAN's Fermi level to the bulk's HSE06 band edges through the electrostatic potential in that middle, with spin–orbit coupling in the valence edge. It and the interface energy are means of the cell's two interfaces. The interface energy is against the bulk semiconductor and the strained contact, whose strain energy is the learned potential's, at the chemical potentials given, which are in the middle of any range that is left free, and against the pure element for any added atoms. That with no reservoir has each cell at the potentials that favour it least, of those that the two crystals allow. A relaxation has settled once its forces are under 0.12 eV/Å and the next step promises under 0.03 eV, or once they are under 0.35 eV/Å and two steps have gained under 0.03 eV.", "check_against_measurements": {"summary": "The calculated electron barriers were compared with 84 published values, for cleanly laid metals and a few silicides on 16 semiconductors, and their difference between two semiconductors under one contact was 0.42 eV off (root mean square), or 0.38 eV without two partly finished cases. Diamond, SiC, GaN and ZnO were then set aside, as their barriers had been 0.6 to 1.2 eV off in separate checks of changing the contact, and on the other eleven it was 0.30 eV off, against 0.58 eV for predicting none, with barriers that were 0.16 eV too low on average, and nearly 0.4 eV on ZnS, ZnTe and CdTe. The difference between two contacts on one III–V crystal was worse than predicting none, and so was that between two nitrides or other such compounds on Si or Ge. On Ge, counting a later comparison, six of the seven contacts that were calculated under 0.35 eV measure 0.49 to 0.60. The ordered alloys, InAs, GaSb, AlSb, AlP, BP, BAs, BeTe, CdSe, the polar faces of CdS, compound contacts on any of these but Si and Ge, hole barriers, interface energies and the effect of changing the face are unchecked.", "properties": {"electron barrier": {"bar": "missed, with an error in a change of 0.42 eV, against a bar of 0.40 and 1.50 for predicting no change, once two partly finished cases are counted", "least_change_taken_as_resolved": "0.45 eV"}}, "failed": {"a barrier's change between two contacts on one III–V crystal": "an error in a change of 0.22 eV, against a bar of 0.40 and 0.17 for predicting no change", "a barrier's change between two nitrides or other such compounds on Si or Ge": "an error in a change of 0.36 eV, against a bar of 0.40 and 0.26 for predicting no change"}}, "notes": ["arsenic's chemical potential is against its layers as r²SCAN relaxed them, which lie much further apart than in grey arsenic", "every interface is clean and at 0 K; the search lets the outer 3 to 4 Å of each crystal mix, which for a reactive metal can take up most or all of the contact, as that may be only 11 Å thick", "the search is short and can miss the lowest arrangement, and the barriers have no image lowering or band bending", "the k-mesh is shifted to leave out the zone's centre, so states at a band's very edge aren't sampled; a negative barrier means that the Fermi level lies in the band, and its size is rough", "VASP supplied the band edges' small steps from the k-mesh to the true extrema, and the spin–orbit shift"], "caution": "Some of these results are doubtful; see the notes after them.", "electron_barrier_eV": -0.63, "hole_barrier_eV": 0.88, "hse06_band_gap_eV": 0.25, "interface_energy_J_per_m2": 1.2, "interface_energy_with_no_reservoir_J_per_m2": 1.32, "values_are": "means over the cells", "cells_without_a_result": 0, "barrier_standard_error_eV": 0.13, "barrier_standard_error_is": "from these cells' scatter", "chemical_potentials_against_the_elements_eV": {"In": -0.39, "As": -0.39, "Ru": 0.0}, "cells": [{"contact_face": "(0001)", "contact_strains_percent": [4.9, -0.7], "area_angstrom2": 105.5, "formula": "As60In56Ru128", "electron_barrier_eV": -0.76, "hole_barrier_eV": 1.01, "interface_energy_J_per_m2": 1.13, "k_mesh": [4, 2, 1], "largest_force_eV_per_angstrom": 0.119, "relaxation_settled": true, "thickest_mixed_layer_angstrom": 0.0, "contact_atoms": 128, "contact_atoms_over_3.6_angstrom_from_the_semiconductors": 96, "structure_from_the_learned_potential": {"lattice_angstrom": [[4.319, 6.108, 0.0], [-12.957, 6.108, 0.0], [0.011, 3.391, 47.552]], "species": ["Ru", "Ru", "Ru", "Ru", "Ru", "Ru", "Ru", "Ru", "Ru", "Ru", "Ru", "Ru", "Ru", "Ru", "Ru", "Ru", "Ru", "Ru", "Ru", "Ru", "Ru", "Ru", "Ru", "Ru", "Ru", "Ru", "Ru", "Ru", "Ru", "Ru", "Ru", "Ru", "As", "As", "As", "As", "As", "As", "In", "In", "In", "In", "In", "In", "As", "As", "In", "As", "In", "As", "As", "As", "In", "As", "As", "In", "In", "In", "As", "In", "In", "As", "As", "In", "In", "As", "In", "As", "In", "As", "In", "As", "In", "As", "In", "As", "In", "As", "In", "As", "In", "As", "In", "As", "In", "As", "In", "As", "In", "As", "In", "As", "In", "As", "In", "As", "In", "As", "In", "As", "In", "As", "In", "As", "In", "As", "In", "As", "In", "As", "In", "As", "In", "As", "In", "As", "As", "In", "As", "In", "As", "In", "In", "In", "As", "In", "In", "As", "As", "As", "As", "As", "In", "As", "As", "In", "In", "In", "In", "In", "In", "In", "As", "As", "As", "As", "As", "As", "Ru", "Ru", "Ru", "Ru", "Ru", "Ru", "Ru", "Ru", "Ru", "Ru", "Ru", "Ru", "Ru", "Ru", "Ru", "Ru", "Ru", "Ru", "Ru", "Ru", "Ru", "Ru", "Ru", "Ru", "Ru", "Ru", "Ru", "Ru", "Ru", "Ru", "Ru", "Ru", "Ru", "Ru", "Ru", "Ru", "Ru", "Ru", "Ru", "Ru", "Ru", "Ru", "Ru", "Ru", "Ru", "Ru", "Ru", "Ru", "Ru", "Ru", "Ru", "Ru", "Ru", "Ru", "Ru", "Ru", "Ru", "Ru", "Ru", "Ru", "Ru", "Ru", "Ru", "Ru", "Ru", "Ru", "Ru", "Ru", "Ru", "Ru", "Ru", "Ru", "Ru", "Ru", "Ru", "Ru", "Ru", "Ru", "Ru", "Ru", "Ru", "Ru", "Ru", "Ru", "Ru", "Ru", "Ru", "Ru", "Ru", "Ru", "Ru", "Ru", "Ru", "Ru", "Ru", "Ru"], "cartesian_positions_angstrom": [[-4.58, 8.182, -18.526], [-7.255, 7.397, -18.524], [-3.477, 3.624, -18.505], [-2.669, 6.265, -18.505], [-9.16, 9.338, -18.504], [-9.971, 6.646, -18.499], [-5.407, 5.484, -18.491], [0.004, 7.028, -18.482], [-6.444, 10.106, -18.488], [-1.583, 1.664, -18.471], [1.922, 5.138, -18.474], [1.068, 2.43, -18.468], [-0.759, 4.427, -18.455], [-1.85, 8.988, -18.443], [-8.045, 4.748, -18.448], [-8.332, 12.015, -18.424], [-3.04, 7.821, -16.504], [-7.588, 8.92, -16.48], [-1.925, 3.305, -16.463], [-4.571, 2.486, -16.45], [-10.271, 8.18, -16.437], [-8.444, 6.317, -16.434], [-5.703, 7.086, -16.438], [0.785, 4.035, -16.402], [-11.062, 5.537, -16.393], [1.521, 6.65, -16.397], [-3.783, 5.152, -16.398], [-4.914, 9.699, -16.394], [-9.502, 10.848, -16.325], [-0.073, 1.323, -16.254], [-1.16, 5.924, -16.188], [-6.572, 4.329, -16.092], [-9.001, 9.126, -14.542], [-5.234, 5.645, -14.539], [-8.247, 11.871, -14.497], [-8.402, 4.885, -14.479], [0.543, 5.513, -14.446], [-2.4, 4.737, -14.426], [-1.721, 8.418, -14.228], [-2.027, 1.922, -14.199], [-6.071, 8.67, -14.172], [1.195, 2.583, -14.118], [-8.62, 6.192, -12.031], [-4.342, 6.069, -11.943], [-10.855, 7.661, -11.833], [-2.138, 7.558, -11.824], [0.036, 6.04, -11.784], [-6.44, 7.705, -11.792], [-8.582, 12.133, -11.732], [-2.107, 1.418, -11.668], [-8.619, 4.653, -9.829], [-4.327, 4.563, -9.78], [-6.504, 3.081, -9.722], [0.012, 4.52, -9.667], [-8.635, 10.585, -9.655], [-10.805, 9.109, -9.633], [-2.168, 3.083, -9.632], [-6.412, 9.207, -9.632], [-2.171, 7.646, -7.587], [-8.608, 6.093, -7.564], [-4.306, 6.093, -7.562], [-6.45, 7.62, -7.553], [-2.168, 1.508, -7.544], [4.308, 6.099, -7.536], [-0.017, 6.122, -7.529], [-10.79, 7.578, -7.525], [-6.478, 9.162, -5.399], [-8.638, 4.581, -5.399], [-6.478, 3.054, -5.399], [-4.319, 4.581, -5.399], [-10.797, 9.162, -5.399], [-8.638, 10.689, -5.399], [-2.16, 3.054, -5.399], [0.0, 4.581, -5.399], [-8.638, 6.108, -3.239], [-6.478, 7.635, -3.239], [-4.319, 6.108, -3.239], [-2.16, 7.635, -3.239], [-12.957, 6.108, -3.239], [-10.797, 7.635, -3.239], [0.0, 6.108, -3.239], [-2.16, 1.527, -3.239], [-6.478, 9.162, -1.08], [-8.638, 4.581, -1.08], [-6.478, 3.054, -1.08], [-4.319, 4.581, -1.08], [2.16, 3.054, -1.08], [-8.638, 10.689, -1.08], [-2.16, 3.054, -1.08], [0.0, 4.581, -1.08], [-8.638, 6.108, 1.08], [-6.478, 7.635, 1.08], [-4.319, 6.108, 1.08], [-2.16, 7.635, 1.08], [-12.957, 6.108, 1.08], [-10.797, 7.635, 1.08], [0.0, 6.108, 1.08], [-2.16, 1.527, 1.08], [-6.478, 9.162, 3.239], [-8.638, 4.581, 3.239], [-6.478, 3.054, 3.239], [-4.319, 4.581, 3.239], [-10.797, 9.162, 3.239], [-8.638, 10.689, 3.239], [-2.16, 3.054, 3.239], [0.0, 4.581, 3.239], [-8.638, 6.108, 5.399], [-6.478, 7.635, 5.399], [-4.319, 6.108, 5.399], [-2.16, 7.635, 5.399], [-12.957, 6.108, 5.399], [-10.797, 7.635, 5.399], [0.0, 6.108, 5.399], [-2.16, 1.527, 5.399], [-6.489, 3.077, 7.514], [-4.312, 4.551, 7.527], [0.016, 4.535, 7.542], [-6.495, 9.182, 7.538], [-8.663, 10.682, 7.564], [-10.792, 9.124, 7.564], [-8.648, 4.587, 7.567], [-2.155, 3.027, 7.58], [-4.358, 6.158, 9.583], [0.018, 6.116, 9.618], [-2.143, 7.571, 9.627], [4.275, 6.114, 9.687], [-8.608, 6.123, 9.697], [-6.485, 7.67, 9.741], [-10.82, 7.566, 9.753], [-2.176, 1.536, 9.823], [-4.341, 4.66, 11.72], [-8.646, 10.555, 11.744], [-2.074, 9.06, 11.754], [-0.075, 4.62, 11.792], [-8.526, 4.484, 11.782], [2.063, 3.066, 11.817], [-6.416, 9.116, 11.957], [-2.216, 3.041, 12.023], [-4.389, 5.81, 14.097], [-7.616, 5.121, 14.161], [-8.931, 11.296, 14.189], [-0.22, 5.533, 14.229], [-2.498, 8.14, 14.386], [-3.779, 2.839, 14.468], [-0.94, 1.95, 14.499], [-10.423, 5.792, 14.511], [-6.617, 8.066, 14.498], [-10.903, 8.913, 14.554], [-0.779, 7.704, 16.098], [0.288, 3.248, 16.193], [-6.168, 6.267, 16.205], [-10.737, 7.35, 16.376], [-7.048, 3.505, 16.358], [-3.454, 7.0, 16.37], [-2.415, 2.395, 16.403], [-7.234, 10.832, 16.422], [-9.948, 10.089, 16.433], [-8.099, 8.184, 16.41], [-4.292, 4.283, 16.401], [-5.385, 8.922, 16.416], [-0.553, 0.483, 16.466], [-8.951, 5.436, 16.469], [-1.666, 5.059, 16.465], [1.132, 5.835, 16.508], [-5.471, 3.142, 18.414], [-6.536, 7.757, 18.425], [-4.663, 5.879, 18.441], [-0.066, 4.696, 18.464], [-7.285, 5.124, 18.448], [-1.916, 6.65, 18.462], [-11.928, 6.253, 18.495], [-3.818, 8.528, 18.47], [-9.223, 7.03, 18.485], [0.743, 7.405, 18.489], [1.816, 2.835, 18.496], [-8.422, 9.678, 18.51], [-2.776, 3.931, 18.495], [-0.812, 2.082, 18.51], [-5.729, 10.43, 18.514], [2.66, 5.484, 18.546], [0.303, 3.186, 20.615], [-0.499, 0.52, 20.622], [-9.962, 10.037, 20.618], [-1.59, 5.09, 20.601], [-2.396, 2.406, 20.598], [1.091, 5.85, 20.618], [-4.317, 4.315, 20.578], [-0.784, 7.76, 20.594], [-6.172, 6.239, 20.591], [-6.978, 3.564, 20.574], [-3.473, 6.985, 20.583], [-8.054, 8.136, 20.611], [-8.858, 5.47, 20.589], [-5.375, 8.884, 20.598], [-10.766, 7.385, 20.604], [-7.26, 10.812, 20.619], [-0.859, 2.053, 22.73], [2.648, 5.486, 22.722], [1.842, 2.81, 22.729], [-2.753, 3.956, 22.704], [0.761, 7.397, 22.723], [-0.054, 4.722, 22.722], [-5.448, 3.193, 22.707], [-1.937, 6.63, 22.716], [-7.33, 5.102, 22.707], [-3.82, 8.534, 22.701], [-4.631, 5.867, 22.706], [-9.222, 7.008, 22.711], [-5.706, 10.448, 22.711], [-6.522, 7.77, 22.712], [-11.921, 6.251, 22.723], [-8.415, 9.681, 22.722], [0.301, 3.179, 24.836], [-0.51, 0.506, 24.839], [-9.957, 10.048, 24.836], [-1.592, 5.083, 24.838], [-2.399, 2.417, 24.842], [1.107, 5.849, 24.839], [-4.286, 4.322, 24.824], [-0.776, 7.759, 24.835], [-6.171, 6.231, 24.827], [-6.987, 3.558, 24.824], [-3.47, 6.995, 24.838], [-8.062, 8.135, 24.826], [-8.868, 5.47, 24.832], [-5.364, 8.896, 24.819], [-10.76, 7.375, 24.836], [-7.254, 10.81, 24.833], [-0.843, 2.064, 26.955], [2.644, 5.482, 26.949], [1.833, 2.812, 26.942], [-2.753, 3.958, 26.952], [0.761, 7.39, 26.959], [-0.048, 4.707, 26.958], [-5.441, 3.198, 26.941], [-1.911, 6.634, 26.962], [-7.316, 5.112, 26.938], [-3.831, 8.542, 26.945], [-4.64, 5.863, 26.943], [-9.212, 7.026, 26.947], [-5.713, 10.43, 26.931], [-6.524, 7.77, 26.948], [-11.92, 6.252, 26.94], [-8.417, 9.666, 26.937]]}, "structure_relaxed_in_r2scan": {"lattice_angstrom": [[4.319, 6.108, 0.0], [-12.957, 6.108, 0.0], [-0.005, 3.399, 47.494]], "species": ["Ru", "Ru", "Ru", "Ru", "Ru", "Ru", "Ru", "Ru", "Ru", "Ru", "Ru", "Ru", "Ru", "Ru", "Ru", "Ru", "Ru", "Ru", "Ru", "Ru", "Ru", "Ru", "Ru", "Ru", "Ru", "Ru", "Ru", "Ru", "Ru", "Ru", "Ru", "Ru", "As", "As", "As", "As", "As", "As", "In", "In", "In", "In", "In", "In", "As", "As", "In", "As", "In", "As", "As", "As", "In", "As", "As", "In", "In", "In", "As", "In", "In", "As", "As", "In", "In", "As", "In", "As", "In", "As", "In", "As", "In", "As", "In", "As", "In", "As", "In", "As", "In", "As", "In", "As", "In", "As", "In", "As", "In", "As", "In", "As", "In", "As", "In", "As", "In", "As", "In", "As", "In", "As", "In", "As", "In", "As", "In", "As", "In", "As", "In", "As", "In", "As", "In", "As", "As", "In", "As", "In", "As", "In", "In", "In", "As", "In", "In", "As", "As", "As", "As", "As", "In", "As", "As", "In", "In", "In", "In", "In", "In", "In", "As", "As", "As", "As", "As", "As", "Ru", "Ru", "Ru", "Ru", "Ru", "Ru", "Ru", "Ru", "Ru", "Ru", "Ru", "Ru", "Ru", "Ru", "Ru", "Ru", "Ru", "Ru", "Ru", "Ru", "Ru", "Ru", "Ru", "Ru", "Ru", "Ru", "Ru", "Ru", "Ru", "Ru", "Ru", "Ru", "Ru", "Ru", "Ru", "Ru", "Ru", "Ru", "Ru", "Ru", "Ru", "Ru", "Ru", "Ru", "Ru", "Ru", "Ru", "Ru", "Ru", "Ru", "Ru", "Ru", "Ru", "Ru", "Ru", "Ru", "Ru", "Ru", "Ru", "Ru", "Ru", "Ru", "Ru", "Ru", "Ru", "Ru", "Ru", "Ru", "Ru", "Ru", "Ru", "Ru", "Ru", "Ru", "Ru", "Ru", "Ru", "Ru", "Ru", "Ru", "Ru", "Ru", "Ru", "Ru", "Ru", "Ru", "Ru", "Ru", "Ru", "Ru", "Ru", "Ru", "Ru", "Ru", "Ru", "Ru"], "cartesian_positions_angstrom": [[-4.538, 8.181, -18.499], [-7.263, 7.385, -18.499], [-3.473, 3.603, -18.493], [-2.668, 6.293, -18.488], [-9.149, 9.344, -18.498], [-9.948, 6.658, -18.488], [-5.394, 5.509, -18.491], [0.036, 7.058, -18.48], [-6.437, 10.118, -18.474], [-1.568, 1.688, -18.467], [1.935, 5.132, -18.467], [1.093, 2.439, -18.449], [-0.773, 4.389, -18.472], [-1.872, 8.968, -18.418], [-8.033, 4.762, -18.459], [-8.331, 12.013, -18.435], [-3.026, 7.822, -16.456], [-7.588, 8.917, -16.48], [-1.934, 3.306, -16.464], [-4.591, 2.492, -16.444], [-10.252, 8.194, -16.44], [-8.45, 6.304, -16.428], [-5.709, 7.097, -16.425], [0.779, 4.031, -16.425], [-11.08, 5.542, -16.404], [1.535, 6.639, -16.409], [-3.785, 5.132, -16.428], [-4.91, 9.708, -16.415], [-9.481, 10.85, -16.339], [-0.081, 1.313, -16.272], [-1.144, 5.891, -16.235], [-6.568, 4.324, -16.108], [-9.012, 9.118, -14.519], [-5.227, 5.634, -14.55], [-8.247, 11.858, -14.492], [-8.413, 4.883, -14.474], [0.552, 5.508, -14.462], [-2.394, 4.777, -14.459], [-1.672, 8.411, -14.214], [-2.1, 1.94, -14.211], [-6.08, 8.672, -14.205], [1.18, 2.555, -14.152], [-8.636, 6.205, -12.08], [-4.368, 6.06, -11.962], [-10.882, 7.661, -11.843], [-2.17, 7.562, -11.809], [0.0, 6.05, -11.803], [-6.447, 7.719, -11.804], [-8.599, 12.111, -11.77], [-2.132, 1.4, -11.683], [-8.62, 4.674, -9.83], [-4.334, 4.571, -9.762], [-6.51, 3.081, -9.725], [0.005, 4.523, -9.671], [-8.644, 10.594, -9.646], [-10.811, 9.101, -9.658], [-2.176, 3.075, -9.669], [-6.414, 9.213, -9.656], [-2.171, 7.65, -7.57], [-8.612, 6.09, -7.588], [-4.313, 6.095, -7.578], [-6.456, 7.632, -7.548], [-2.169, 1.521, -7.542], [4.304, 6.102, -7.556], [-0.017, 6.117, -7.555], [-10.791, 7.59, -7.518], [-6.478, 9.162, -5.399], [-8.638, 4.581, -5.399], [-6.478, 3.054, -5.399], [-4.319, 4.581, -5.399], [-10.797, 9.162, -5.399], [-8.638, 10.689, -5.399], [-2.16, 3.054, -5.399], [0.0, 4.581, -5.399], [-8.638, 6.108, -3.239], [-6.478, 7.635, -3.239], [-4.319, 6.108, -3.239], [-2.16, 7.635, -3.239], [-12.957, 6.108, -3.239], [-10.797, 7.635, -3.239], [0.0, 6.108, -3.239], [-2.16, 1.527, -3.239], [-6.478, 9.162, -1.08], [-8.638, 4.581, -1.08], [-6.478, 3.054, -1.08], [-4.319, 4.581, -1.08], [2.16, 3.054, -1.08], [-8.638, 10.689, -1.08], [-2.16, 3.054, -1.08], [0.0, 4.581, -1.08], [-8.638, 6.108, 1.08], [-6.478, 7.635, 1.08], [-4.319, 6.108, 1.08], [-2.16, 7.635, 1.08], [-12.957, 6.108, 1.08], [-10.797, 7.635, 1.08], [0.0, 6.108, 1.08], [-2.16, 1.527, 1.08], [-6.478, 9.162, 3.239], [-8.638, 4.581, 3.239], [-6.478, 3.054, 3.239], [-4.319, 4.581, 3.239], [-10.797, 9.162, 3.239], [-8.638, 10.689, 3.239], [-2.16, 3.054, 3.239], [0.0, 4.581, 3.239], [-8.638, 6.108, 5.399], [-6.478, 7.635, 5.399], [-4.319, 6.108, 5.399], [-2.16, 7.635, 5.399], [-12.957, 6.108, 5.399], [-10.797, 7.635, 5.399], [0.0, 6.108, 5.399], [-2.16, 1.527, 5.399], [-6.483, 3.078, 7.539], [-4.308, 4.569, 7.529], [0.02, 4.534, 7.521], [-6.489, 9.179, 7.561], [-8.657, 10.685, 7.555], [-10.786, 9.115, 7.59], [-8.64, 4.596, 7.563], [-2.156, 3.029, 7.594], [-4.343, 6.148, 9.629], [0.029, 6.1, 9.621], [-2.126, 7.577, 9.628], [4.28, 6.102, 9.708], [-8.581, 6.11, 9.734], [-6.467, 7.682, 9.738], [-10.804, 7.555, 9.75], [-2.17, 1.538, 9.795], [-4.291, 4.654, 11.765], [-8.648, 10.548, 11.757], [-2.036, 9.051, 11.787], [-0.058, 4.604, 11.764], [-8.489, 4.48, 11.809], [2.07, 3.043, 11.849], [-6.402, 9.118, 11.992], [-2.174, 3.004, 12.048], [-4.35, 5.762, 14.16], [-7.619, 5.132, 14.205], [-8.908, 11.247, 14.229], [-0.21, 5.461, 14.232], [-2.492, 8.143, 14.43], [-3.82, 2.75, 14.521], [-0.961, 1.958, 14.519], [-10.422, 5.825, 14.526], [-6.614, 8.099, 14.501], [-10.91, 8.918, 14.579], [-0.809, 7.742, 16.247], [0.273, 3.247, 16.213], [-6.168, 6.274, 16.236], [-10.75, 7.343, 16.404], [-7.052, 3.513, 16.394], [-3.466, 7.012, 16.415], [-2.418, 2.42, 16.444], [-7.232, 10.857, 16.455], [-9.954, 10.089, 16.452], [-8.085, 8.176, 16.436], [-4.298, 4.26, 16.439], [-5.412, 8.897, 16.455], [-0.55, 0.475, 16.468], [-8.966, 5.451, 16.496], [-1.647, 5.069, 16.462], [1.112, 5.857, 16.487], [-5.48, 3.168, 18.461], [-6.55, 7.756, 18.464], [-4.678, 5.871, 18.452], [-0.064, 4.708, 18.458], [-7.312, 5.115, 18.459], [-1.956, 6.615, 18.497], [-11.937, 6.271, 18.504], [-3.826, 8.542, 18.486], [-9.231, 7.029, 18.499], [0.752, 7.392, 18.515], [1.806, 2.826, 18.516], [-8.435, 9.668, 18.506], [-2.762, 3.966, 18.497], [-0.827, 2.065, 18.517], [-5.734, 10.426, 18.514], [2.626, 5.496, 18.53], [0.286, 3.192, 20.594], [-0.514, 0.516, 20.609], [-9.969, 10.047, 20.589], [-1.588, 5.091, 20.6], [-2.392, 2.426, 20.582], [1.086, 5.848, 20.616], [-4.308, 4.327, 20.581], [-0.793, 7.752, 20.575], [-6.184, 6.231, 20.576], [-6.995, 3.569, 20.578], [-3.491, 6.983, 20.586], [-8.063, 8.142, 20.603], [-8.87, 5.469, 20.587], [-5.381, 8.889, 20.576], [-10.763, 7.386, 20.6], [-7.276, 10.818, 20.59], [-0.873, 2.052, 22.718], [2.64, 5.488, 22.695], [1.826, 2.813, 22.717], [-2.762, 3.957, 22.686], [0.749, 7.401, 22.701], [-0.061, 4.718, 22.703], [-5.463, 3.194, 22.704], [-1.952, 6.633, 22.709], [-7.344, 5.102, 22.694], [-3.838, 8.539, 22.684], [-4.644, 5.87, 22.698], [-9.23, 7.01, 22.704], [-5.728, 10.448, 22.693], [-6.532, 7.773, 22.709], [-11.936, 6.25, 22.704], [-8.429, 9.686, 22.702], [0.299, 3.187, 24.805], [-0.506, 0.515, 24.818], [-9.963, 10.054, 24.81], [-1.594, 5.089, 24.814], [-2.403, 2.42, 24.83], [1.111, 5.862, 24.824], [-4.291, 4.328, 24.806], [-0.774, 7.771, 24.806], [-6.172, 6.244, 24.811], [-6.984, 3.56, 24.811], [-3.484, 7.004, 24.829], [-8.061, 8.147, 24.802], [-8.88, 5.473, 24.822], [-5.367, 8.912, 24.803], [-10.758, 7.387, 24.815], [-7.256, 10.822, 24.819], [-0.849, 2.073, 26.935], [2.641, 5.489, 26.923], [1.828, 2.828, 26.915], [-2.757, 3.974, 26.924], [0.754, 7.39, 26.931], [-0.054, 4.722, 26.936], [-5.448, 3.212, 26.939], [-1.929, 6.635, 26.922], [-7.326, 5.115, 26.897], [-3.845, 8.542, 26.927], [-4.656, 5.87, 26.916], [-9.218, 7.027, 26.936], [-5.723, 10.445, 26.914], [-6.524, 7.772, 26.932], [-11.924, 6.251, 26.927], [-8.43, 9.68, 26.896]]}}, {"contact_face": "(10-11)", "contact_strains_percent": [5.4, -4.8], "area_angstrom2": 52.8, "formula": "As24In22Ru54", "electron_barrier_eV": -0.5, "hole_barrier_eV": 0.75, "interface_energy_J_per_m2": 1.27, "depth_of_the_deepest_atom_whose_bonding_differs_from_the_bulks_angstrom": 4.1, "k_mesh": [4, 4, 1], "largest_force_eV_per_angstrom": 0.024, "relaxation_settled": true, "thickest_mixed_layer_angstrom": 0.0, "contact_atoms": 54, "contact_atoms_over_3.6_angstrom_from_the_semiconductors": 32, "structure_from_the_learned_potential": {"lattice_angstrom": [[0.0, 6.108, 0.0], [-8.638, 0.0, 0.0], [-1.725, -1.825, 37.875]], "species": ["Ru", "Ru", "Ru", "Ru", "Ru", "Ru", "Ru", "Ru", "Ru", "Ru", "Ru", "Ru", "Ru", "Ru", "Ru", "In", "As", "As", "As", "In", "As", "In", "In", "As", "In", "As", "In", "As", "In", "As", "In", "As", "In", "As", "In", "As", "In", "As", "In", "As", "In", "As", "In", "As", "In", "As", "In", "As", "In", "As", "As", "In", "As", "In", "In", "As", "In", "As", "As", "As", "In", "Ru", "Ru", "Ru", "Ru", "Ru", "Ru", "Ru", "Ru", "Ru", "Ru", "Ru", "Ru", "Ru", "Ru", "Ru", "Ru", "Ru", "Ru", "Ru", "Ru", "Ru", "Ru", "Ru", "Ru", "Ru", "Ru", "Ru", "Ru", "Ru", "Ru", "Ru", "Ru", "Ru", "Ru", "Ru", "Ru", "Ru", "Ru", "Ru"], "cartesian_positions_angstrom": [[-0.736, 2.811, -14.015], [-5.085, 5.88, -13.967], [-2.936, 4.332, -13.978], [-7.239, 1.262, -13.891], [-4.646, 2.296, -13.704], [-2.472, 0.76, -13.661], [-0.337, 5.338, -13.628], [-6.817, 3.819, -13.614], [-2.535, 2.715, -12.014], [-0.464, 1.136, -11.966], [-4.684, 4.213, -11.922], [-6.889, 5.721, -11.796], [-0.024, 3.676, -11.657], [-2.194, 5.288, -11.659], [-4.253, 0.736, -11.616], [-6.568, 2.246, -11.007], [-0.158, 5.566, -10.148], [-3.976, 2.666, -10.039], [-5.264, 5.447, -9.943], [-1.14, 2.502, -9.565], [-6.556, 1.843, -7.761], [-8.466, 0.07, -7.425], [-4.544, 0.177, -7.409], [-2.12, 1.394, -7.423], [-2.16, 3.054, -5.399], [-4.319, 4.581, -5.399], [-6.478, 3.054, -5.399], [0.0, 4.581, -5.399], [0.0, 0.0, -3.239], [-2.16, 1.527, -3.239], [-4.319, 0.0, -3.239], [-6.478, 1.527, -3.239], [-6.478, 3.054, -1.08], [0.0, 4.581, -1.08], [-2.16, 3.054, -1.08], [-4.319, 4.581, -1.08], [-4.319, 0.0, 1.08], [-6.478, 1.527, 1.08], [0.0, 0.0, 1.08], [-2.16, 1.527, 1.08], [-2.16, 3.054, 3.239], [-4.319, 4.581, 3.239], [-6.478, 3.054, 3.239], [0.0, 4.581, 3.239], [0.0, 0.0, 5.399], [-2.16, 1.527, 5.399], [-4.319, 0.0, 5.399], [-6.478, 1.527, 5.399], [-6.53, 3.183, 7.418], [-4.267, 4.51, 7.542], [-0.061, 4.602, 7.581], [-2.114, 2.934, 7.652], [-6.541, 1.558, 9.444], [-4.256, 0.165, 9.455], [-0.037, 6.059, 9.78], [-2.106, 1.57, 9.988], [-6.103, 2.682, 11.744], [-2.989, 4.291, 11.934], [-5.228, 5.995, 12.026], [-8.428, 4.46, 12.151], [-2.011, 1.517, 12.901], [-6.351, 4.635, 13.618], [-4.129, 3.061, 13.69], [-8.469, 0.196, 13.729], [-3.775, 5.69, 13.923], [-1.563, 4.212, 13.941], [-8.074, 2.652, 13.984], [-5.936, 1.121, 14.027], [-1.64, 6.13, 15.668], [-5.998, 3.062, 15.688], [-8.137, 4.595, 15.68], [-3.836, 1.506, 15.728], [-1.231, 2.558, 15.943], [-3.391, 4.056, 15.988], [-5.549, 5.586, 16.004], [-7.7, 1.033, 16.04], [-1.331, 4.452, 17.7], [-3.489, 5.962, 17.751], [-5.615, 1.394, 17.732], [-7.83, 2.919, 17.742], [-3.051, 2.409, 18.068], [-5.227, 3.934, 18.071], [-7.37, 5.466, 18.064], [-0.917, 0.881, 18.074], [-3.154, 4.312, 19.797], [-5.316, 5.838, 19.794], [-7.481, 1.255, 19.789], [-0.992, 2.786, 19.803], [-4.882, 2.271, 20.115], [-7.044, 3.796, 20.106], [-0.569, 5.323, 20.112], [-2.716, 0.745, 20.122], [-4.975, 4.174, 21.834], [-7.146, 5.701, 21.836], [-0.641, 1.118, 21.853], [-2.824, 2.648, 21.843], [-6.706, 2.151, 22.162], [-0.232, 3.656, 22.212], [-2.367, 5.191, 22.16], [-4.575, 0.606, 22.171]]}, "structure_relaxed_in_r2scan": {"lattice_angstrom": [[0.0, 6.108, 0.0], [-8.638, 0.0, 0.0], [-1.74, -1.836, 37.896]], "species": ["Ru", "Ru", "Ru", "Ru", "Ru", "Ru", "Ru", "Ru", "Ru", "Ru", "Ru", "Ru", "Ru", "Ru", "Ru", "In", "As", "As", "As", "In", "As", "In", "In", "As", "In", "As", "In", "As", "In", "As", "In", "As", "In", "As", "In", "As", "In", "As", "In", "As", "In", "As", "In", "As", "In", "As", "In", "As", "In", "As", "As", "In", "As", "In", "In", "As", "In", "As", "As", "As", "In", "Ru", "Ru", "Ru", "Ru", "Ru", "Ru", "Ru", "Ru", "Ru", "Ru", "Ru", "Ru", "Ru", "Ru", "Ru", "Ru", "Ru", "Ru", "Ru", "Ru", "Ru", "Ru", "Ru", "Ru", "Ru", "Ru", "Ru", "Ru", "Ru", "Ru", "Ru", "Ru", "Ru", "Ru", "Ru", "Ru", "Ru", "Ru", "Ru"], "cartesian_positions_angstrom": [[-0.769, 2.8, -14.04], [-5.1, 5.858, -13.977], [-2.971, 4.311, -13.977], [-7.268, 1.233, -13.941], [-4.647, 2.282, -13.746], [-2.464, 0.763, -13.67], [-0.324, 5.335, -13.64], [-6.821, 3.831, -13.656], [-2.559, 2.697, -11.994], [-0.479, 1.123, -11.963], [-4.691, 4.197, -11.93], [-6.901, 5.677, -11.833], [-0.071, 3.661, -11.694], [-2.222, 5.26, -11.678], [-4.258, 0.689, -11.652], [-6.57, 2.225, -11.254], [-0.142, 5.563, -10.154], [-4.049, 2.61, -10.07], [-5.262, 5.432, -9.949], [-1.189, 2.527, -9.589], [-6.539, 1.867, -7.747], [-8.438, 0.087, -7.435], [-4.527, 0.194, -7.435], [-2.102, 1.399, -7.423], [-2.16, 3.054, -5.399], [-4.319, 4.581, -5.399], [-6.478, 3.054, -5.399], [0.0, 4.581, -5.399], [0.0, 0.0, -3.239], [-2.16, 1.527, -3.239], [-4.319, 0.0, -3.239], [-6.478, 1.527, -3.239], [-6.478, 3.054, -1.08], [0.0, 4.581, -1.08], [-2.16, 3.054, -1.08], [-4.319, 4.581, -1.08], [-4.319, 0.0, 1.08], [-6.478, 1.527, 1.08], [0.0, 0.0, 1.08], [-2.16, 1.527, 1.08], [-2.16, 3.054, 3.239], [-4.319, 4.581, 3.239], [-6.478, 3.054, 3.239], [0.0, 4.581, 3.239], [0.0, 0.0, 5.399], [-2.16, 1.527, 5.399], [-4.319, 0.0, 5.399], [-6.478, 1.527, 5.399], [-6.544, 3.197, 7.44], [-4.267, 4.522, 7.539], [-0.074, 4.628, 7.585], [-2.11, 2.935, 7.668], [-6.534, 1.566, 9.464], [-4.238, 0.212, 9.44], [-0.054, 6.085, 9.818], [-2.107, 1.626, 10.012], [-6.114, 2.68, 11.769], [-2.966, 4.278, 11.926], [-5.209, 5.946, 12.002], [-8.425, 4.453, 12.144], [-1.976, 1.509, 13.055], [-6.321, 4.65, 13.646], [-4.107, 3.069, 13.696], [-8.423, 0.19, 13.736], [-3.752, 5.694, 13.922], [-1.559, 4.198, 13.947], [-8.057, 2.644, 13.968], [-5.884, 1.113, 13.999], [-1.622, 6.104, 15.676], [-5.979, 3.051, 15.685], [-8.142, 4.585, 15.665], [-3.847, 1.483, 15.736], [-1.205, 2.553, 15.97], [-3.361, 4.05, 15.989], [-5.519, 5.588, 16.017], [-7.672, 1.022, 16.032], [-1.325, 4.432, 17.735], [-3.497, 5.943, 17.753], [-5.626, 1.37, 17.743], [-7.807, 2.9, 17.757], [-3.057, 2.399, 18.061], [-5.237, 3.904, 18.063], [-7.395, 5.434, 18.061], [-0.914, 0.858, 18.066], [-3.168, 4.286, 19.792], [-5.324, 5.824, 19.801], [-7.492, 1.233, 19.804], [-1.009, 2.761, 19.796], [-4.88, 2.264, 20.111], [-7.04, 3.78, 20.114], [-0.576, 5.308, 20.111], [-2.742, 0.715, 20.107], [-4.992, 4.156, 21.852], [-7.161, 5.676, 21.835], [-0.657, 1.099, 21.87], [-2.812, 2.647, 21.853], [-6.717, 2.135, 22.164], [-0.268, 3.628, 22.172], [-2.399, 5.18, 22.149], [-4.572, 0.599, 22.176]]}}], "notes_on_the_results": {"notes": ["at electron barriers under 0.11 eV the Fermi level is inside r²SCAN's own conduction band, whose electrons may hold the barrier up", "the search could add or remove atoms at the chemical potentials given, as if from a reservoir, and the interface energy includes what that gained; had the two crystals been their only source, with pure elements left over, the same cells would give 1.32 J/m², or less if those elements reacted in turn"]}, "run_times": ["structure search with the learned potential PET-MAD, 7 runs (100 to 244 atoms): 354 to 1,522 s each on 16 vCPUs (AMD EPYC, Intel Xeon).", "r²SCAN relaxation in our DFT code (244 atoms): 493 s on 60 vCPUs (Intel Xeon).", "r²SCAN single point in our DFT code (244 atoms): 2,050 s on 60 vCPUs (AMD EPYC).", "r²SCAN relaxation in our DFT code (100 atoms): 123 s on 16 vCPUs (AMD EPYC).", "r²SCAN single point in our DFT code (100 atoms): 112 s on 16 vCPUs (AMD EPYC)."]}